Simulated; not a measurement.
{"formula": "C14H8AgN5", "space_group": "C2/c", "property": "surface energy and band edges", "of": {"face": "(1 3 -1)", "termination": "NH, with H at 0.15 Å, H at 0.26 Å, NH at 0.39 Å and 2 H at 0.51 Å beneath it as cut"}, "method": {"name": "r²SCAN+rVV10 on a slab, with HSE06 for the band edges that are marked so", "program": "dft", "known_error": "In our tests on ten faces, ionisation energies were on average 0.4 eV off in HSE06 and 0.8 in r²SCAN, and up to 1.1 and 1.7 too low (MgO), and seven faces' affinities 0.3 and 0.4 eV off on average, and up to 0.9 and 1.2; the surface energy is untested."}, "notes": ["Layers, chains or molecules can stay where they began, with forces under the limit, so the outer atoms' moves are unsure.", "The cut parts a slightly buckled plane of atoms, and a face that ends in the whole plane can have very different values.", "The cut breaks 2.8 Ag–N (2.70 to 2.71 Å) bonds per nm², for the two new faces together.", "The slab is bare and stoichiometric. A learned potential (PET-OMat) chose its cut, and r²SCAN+rVV10 relaxed it from the crystal's own positions, with its middle held. A reconstruction may have been missed.", "The remaining notes are on the crystal's structure and ground state.", "The gap in r²SCAN+rVV10 is typically 20 to 30% too narrow, by our tests."], "values": {"surface_energy_J_per_m2": 0.18, "ionisation_energy_eV": 5.53, "electron_affinity_eV": 3.82, "ionisation_energy_hse06_eV": 6.17, "electron_affinity_hse06_eV": 3.46, "gap_at_face_eV": 1.72, "tensile_surface_stress_averaged_over_directions_N_per_m": 0.2, "outer_atoms_move_out_from_slab_middle_A": {"H": 0.21, "N": 0.08}}, "structure": {"cell": {"a": 7.148, "b": 16.856, "c": 9.928, "beta": 97.48}, "sites": [["Ag", "4e", 0, 0.0736, 0.25], ["C", "4e", 0, 0.7605, 0.25], ["C", "4e", 0, 0.8436, 0.25], ["C", "8f", 0.0608, 0.4285, 0.3156], ["C", "8f", 0.0978, 0.359, 0.3914], ["C", "8f", 0.145, 0.4982, 0.3695], ["C", "8f", 0.1601, 0.2802, 0.8101], ["C", "8f", 0.2185, 0.3621, 0.512], ["C", "8f", 0.2382, 0.0037, 0.5081], ["N", "4e", 0, 0.9126, 0.25], ["N", "8f", 0.1999, 0.0707, 0.4376], ["N", "8f", 0.2045, 0.1863, 0.1419], ["H", "8f", 0.0326, 0.303, 0.3588], ["H", "8f", 0.1239, 0.4457, 0.8171], ["H", "8f", 0.1715, 0.0499, 0.9648], ["H", "8f", 0.2523, 0.3091, 0.5718]], "relaxed_in": "r²SCAN+rVV10", "starting_structure": "a measured one from the Crystallography Open Database", "slab": {"atoms": 280, "thickness_A": 20.7, "surface_cell": {"a": 11.45, "b": 13.64, "gamma": 66.3}}}, "ground_state": {"method": "r²SCAN+rVV10", "program": "dft", "energy_above_hull_meV_per_atom": 308, "magnetic_order": "none"}, "notes_on_the_results": {"notes": ["The remaining notes are on the crystal's structure and ground state.", "Its volume ends 7% smaller than in the measured structure from which it began. The calculation leaves out thermal and zero-point expansion."]}, "run_times": {"this_property": ["The learned potential PET-OMat, first guess at the structure, which DFT may not use (56 atoms): 26 s on 4 vCPUs (Intel Xeon).", "The learned potential PET-OMat, screening and relaxations of candidate slabs, 5 runs: from 10 s (at most 128 atoms) to 24 min (at most 200 atoms, 6 faces) on 16 vCPUs (AMD EPYC), summing to 64 min.", "r²SCAN+rVV10 relaxation in a fixed cell, 6 runs (4 k-points, cell with vacuum): from 56 s (112 atoms, 9 steps) to 5.2 min (280 atoms, 17 steps) on 16 vCPUs, summing to 12 min.", "r²SCAN+rVV10 single point, 12 runs: from 8 s (56 atoms, 24 k-points) to 1.8 min (280 atoms, 4 k-points, cell with vacuum) on 16 vCPUs, summing to 7.3 min.", "r²SCAN+rVV10 single point with band energies, 5 runs: from 7 s (56 atoms, 12 k-points, bands at 1 k-point) to 3.4 min (280 atoms, 4 k-points, bands at 14 k-points, cell with vacuum) on 16 vCPUs, summing to 7.2 min.", "HSE06 single point with band energies (56 atoms, 24 k-points, bands at 2 k-points): 35 s on 32 vCPUs (AMD EPYC).", "HSE06 single point, 3 runs (cell with vacuum): from 1.9 min to 3.3 min (both of those: 112 atoms, 4 k-points) on 16 vCPUs (Intel Xeon), summing to 7.8 min.", "Together these used 26 vCPU-hours.", "These runs were for 3 cuts of its faces together."]}}